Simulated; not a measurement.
{"material": "amorphous Si₀.₆Y₀.₄O₁.₈ on 3C-SiC", "family": "amorphous insulators on silicon, germanium and other cubic channels", "design": {"channel": "3C-SiC", "host": "Si", "guest": "Y", "share": 0.4, "nitrogen": 0}, "what": "one cell of amorphous Si₀.₆Y₀.₄O₁.₈", "formula": "Y16O72Si24", "method": "Quenched from the melt with the learned potential PET-MAD, which also gave the vibrations, and relaxed with its cell in r²SCAN (our DFT code). The gap with vibrations is from one snapshot, so its difference from the gap at rest is noisy. A gap is at Γ. It passes over one filled level for every 20 anions, and up to as many empty ones that are spread over fewer than ten atoms. The optical permittivity is from r²SCAN in VASP.", "check_against_measurements": {"summary": "This method failed its check, against internal photoemission from one group on 12 channels and photoemission from seven groups on silicon. Between channels, a change in the insulator's conduction edge over the channel's valence edge was 0.68 eV off (root mean square), where 0.5 was allowed and predicting no change gives 0.70. A change of insulator was 0.69 eV off for electrons, against 0.64, and 0.87 for holes, against 0.92. Without silica, both were about twice as far off as predicting no change. Against internal photoemission, the conduction edges of insulators other than silica lay 0.5 eV too low on silicon, on average, and 0.5 eV too high on germanium. Barriers for holes were 0.7 eV too high on average, and Al₂O₃'s and HfO₂'s on silicon 0.9 to 2.3 eV too high. Nine of the alloy channels weren't compared, SiGe among them. The channel's gap, which the barrier for electrons subtracts, is unchecked, as are the density, the permittivity and the bonds.", "properties": {}}, "caveats": ["By our own rule, a cell is partly crystallised if its cations' strongest Bragg peak is over half a perfect crystal's. Glassy ones have 0.15 to 0.4 of it, and some lie between.", "The hybrid's gaps of these glasses can miss those of real films by about 2 eV either way. Silica's is 9.9 eV against a measured 8.9 (Afanas'ev and Stesmans, 2000)."], "quench_ps": 13.8, "partly_crystallised": false, "density_g_cm3": 3.234, "optical_permittivity_zz": 2.631, "gap_ev": {"r2scan": 5.24, "hse06": 6.302, "dielectric_dependent_pbe0": 8.329, "dielectric_dependent_pbe0_with_vibrations": 7.878}, "cations": {"Si": {"anions_around": 4.0, "median_bond_angstrom": 1.627}, "Y": {"anions_around": 6.625, "median_bond_angstrom": 2.341}}, "largest_force_left_ev_angstrom": 0.044, "structure_from_learned_potential": {"lattice_angstrom": [[11.957, 0.0, 0.0], [0.0, 11.957, 0.0], [0.0, 0.0, 11.957]], "sites_fractional": [["O", 0.1063, 0.688, 0.538], ["O", 0.4022, 0.1728, 0.2985], ["O", 0.0179, 0.6376, 0.2534], ["Si", 0.0203, 0.146, 0.5361], ["O", 0.2067, 0.2039, 0.9553], ["Y", 0.1626, 0.3655, 0.0261], ["Si", 0.5565, 0.7282, 0.6324], ["O", 0.6377, 0.137, 0.1004], ["Y", 0.5432, 0.9257, 0.4315], ["O", 0.4865, 0.6669, 0.3152], ["O", 0.342, 0.7356, 0.9739], ["O", 0.5481, 0.4311, 0.7393], ["O", 0.6578, 0.5819, 0.8498], ["O", 0.6061, 0.9592, 0.8483], ["O", 0.8428, 0.2366, 0.985], ["Y", 0.8089, 0.7899, 0.0862], ["Si", 0.0826, 0.9949, 0.6505], ["Y", 0.6293, 0.5416, 0.0624], ["O", 0.6272, 0.2585, 0.6261], ["Y", 0.2053, 0.3896, 0.3321], ["O", 0.0914, 0.8114, 0.1327], ["Si", 0.7038, 0.8775, 0.808], ["Si", 0.5599, 0.217, 0.0237], ["Si", 0.0798, 0.8766, 0.0176], ["O", 0.9055, 0.6121, 0.8235], ["O", 0.9571, 0.0339, 0.6024], ["O", 0.1216, 0.9019, 0.5597], ["O", 0.2603, 0.7708, 0.6783], ["Si", 0.184, 0.1018, 0.0381], ["O", 0.6929, 0.8337, 0.4303], ["O", 0.77, 0.3269, 0.3653], ["O", 0.961, 0.2617, 0.5535], ["Si", 0.9974, 0.5032, 0.2606], ["O", 0.8309, 0.0392, 0.4257], ["O", 0.6603, 0.7865, 0.7115], ["O", 0.0991, 0.4583, 0.1782], ["Y", 0.114, 0.6332, 0.0827], ["O", 0.5125, 0.9425, 0.0998], ["Si", 0.5359, 0.5526, 0.8018], ["O", 0.4555, 0.5432, 0.9124], ["O", 0.2059, 0.9328, 0.2803], ["Si", 0.1969, 0.7879, 0.5648], ["O", 0.6144, 0.0248, 0.2818], ["O", 0.8076, 0.9366, 0.7455], ["O", 0.924, 0.6501, 0.0325], ["Y", 0.0688, 0.8103, 0.3164], ["Si", 0.9698, 0.6989, 0.5448], ["Si", 0.5496, 0.1525, 0.5957], ["Si", 0.3835, 0.619, 0.2453], ["O", 0.4517, 0.1967, 0.5123], ["O", 0.8087, 0.4608, 0.9689], ["O", 0.2549, 0.2954, 0.1789], ["Y", 0.8149, 0.9069, 0.5506], ["O", 0.1341, 0.1168, 0.6119], ["Si", 0.7649, 0.4376, 0.2846], ["Y", 0.8797, 0.4121, 0.4999], ["O", 0.6352, 0.6448, 0.5597], ["O", 0.9542, 0.9205, 0.9946], ["O", 0.7425, 0.9569, 0.1119], ["O", 0.0286, 0.4477, 0.3806], ["O", 0.1868, 0.9635, 0.9982], ["O", 0.4853, 0.65, 0.7213], ["O", 0.7336, 0.3175, 0.8097], ["O", 0.4444, 0.586, 0.1158], ["Si", 0.4995, 0.0435, 0.8322], ["Si", 0.9292, 0.0549, 0.3316], ["O", 0.2495, 0.2497, 0.4352], ["O", 0.412, 0.8937, 0.3083], ["O", 0.3253, 0.5124, 0.3017], ["O", 0.9144, 0.5789, 0.5638], ["O", 0.2873, 0.706, 0.1986], ["Y", 0.7755, 0.6125, 0.6938], ["O", 0.2641, 0.8062, 0.4472], ["Si", 0.62, 0.0056, 0.1473], ["O", 0.6574, 0.4429, 0.2069], ["Y", 0.2657, 0.8493, 0.836], ["O", 0.8811, 0.4527, 0.2113], ["O", 0.5237, 0.1535, 0.9107], ["Y", 0.6564, 0.6687, 0.3651], ["O", 0.0912, 0.9402, 0.7717], ["O", 0.6267, 0.0701, 0.5191], ["O", 0.9128, 0.7667, 0.6511], ["O", 0.1053, 0.7772, 0.9256], ["Y", 0.8846, 0.0884, 0.0766], ["O", 0.0329, 0.1093, 0.4041], ["O", 0.6949, 0.6776, 0.1594], ["Si", 0.353, 0.2031, 0.1754], ["O", 0.9567, 0.9429, 0.2634], ["Y", 0.7097, 0.1559, 0.3615], ["O", 0.0639, 0.1165, 0.0942], ["O", 0.5009, 0.0907, 0.7039], ["O", 0.451, 0.2529, 0.0953], ["O", 0.3281, 0.0292, 0.4524], ["O", 0.7642, 0.8053, 0.907], ["Si", 0.6619, 0.3628, 0.704], ["Si", 0.9175, 0.5471, 0.9419], ["Y", 0.9429, 0.8145, 0.8251], ["Si", 0.7635, 0.3319, 0.9403], ["O", 0.6349, 0.3308, 0.9983], ["Si", 0.3498, 0.1645, 0.4278], ["O", 0.7493, 0.4394, 0.6358], ["O", 0.4889, 0.8231, 0.5714], ["O", 0.7772, 0.5343, 0.3795], ["O", 0.0344, 0.4814, 0.9576], ["O", 0.2566, 0.5291, 0.0083], ["Y", 0.3465, 0.8813, 0.1368], ["Si", 0.3687, 0.6045, 1.0], ["O", 0.3861, 0.9783, 0.8557], ["O", 0.2976, 0.0886, 0.1209], ["Si", 0.2977, 0.9193, 0.3754], ["O", 0.8641, 0.1421, 0.2487], ["O", 0.9318, 0.782, 0.445]]}, "structure_after_r2scan": {"lattice_angstrom": [[12.026, -0.332, 0.014], [-0.332, 11.708, -0.04], [0.014, -0.04, 11.855]], "sites_fractional": [["O", 0.102, 0.7027, 0.5037], ["O", 0.4133, 0.2, 0.3086], ["O", 0.0152, 0.6313, 0.2521], ["Si", 0.0105, 0.1407, 0.5354], ["O", 0.2287, 0.2113, 0.9516], ["Y", 0.1573, 0.3611, 0.0263], ["Si", 0.5601, 0.709, 0.6334], ["O", 0.6286, 0.1414, 0.1263], ["Y", 0.5192, 0.8837, 0.4145], ["O", 0.4896, 0.7077, 0.3128], ["O", 0.3486, 0.7289, 0.956], ["O", 0.5488, 0.4042, 0.7475], ["O", 0.6601, 0.5686, 0.8505], ["O", 0.6054, 0.9481, 0.8444], ["O", 0.8533, 0.2441, 0.9885], ["Y", 0.8247, 0.8036, 0.0971], ["Si", 0.0873, 0.9953, 0.6448], ["Y", 0.6342, 0.5473, 0.0608], ["O", 0.6339, 0.2311, 0.6332], ["Y", 0.2072, 0.4062, 0.3342], ["O", 0.0839, 0.8155, 0.1351], ["Si", 0.7054, 0.8689, 0.8133], ["Si", 0.5654, 0.2181, 0.0351], ["Si", 0.0845, 0.8813, 0.019], ["O", 0.9109, 0.6165, 0.8211], ["O", 0.9592, 0.0164, 0.5975], ["O", 0.1368, 0.9099, 0.5523], ["O", 0.2525, 0.7592, 0.6664], ["Si", 0.1975, 0.1142, 0.0409], ["O", 0.6831, 0.8221, 0.4322], ["O", 0.7517, 0.3186, 0.3648], ["O", 0.9462, 0.2512, 0.5589], ["Si", 0.9926, 0.4933, 0.2596], ["O", 0.8135, 0.0362, 0.4313], ["O", 0.6645, 0.7725, 0.7138], ["O", 0.0956, 0.4535, 0.1787], ["Y", 0.1199, 0.6355, 0.0858], ["O", 0.527, 0.9326, 0.0784], ["Si", 0.5375, 0.5308, 0.8052], ["O", 0.4601, 0.5291, 0.9198], ["O", 0.1722, 0.9473, 0.3008], ["Si", 0.2044, 0.7934, 0.5489], ["O", 0.6233, 0.9867, 0.2747], ["O", 0.8087, 0.9323, 0.748], ["O", 0.9283, 0.6627, 0.031], ["Y", 0.048, 0.8124, 0.3176], ["Si", 0.9678, 0.6967, 0.5393], ["Si", 0.5332, 0.1391, 0.5986], ["Si", 0.388, 0.6454, 0.2408], ["O", 0.4412, 0.2126, 0.5354], ["O", 0.8143, 0.4673, 0.9698], ["O", 0.2648, 0.312, 0.1824], ["Y", 0.8041, 0.8944, 0.5533], ["O", 0.127, 0.1266, 0.6089], ["Si", 0.7598, 0.4325, 0.2865], ["Y", 0.875, 0.4018, 0.5001], ["O", 0.6386, 0.6292, 0.5583], ["O", 0.965, 0.9308, 0.9922], ["O", 0.7499, 0.9703, 0.0884], ["O", 0.0234, 0.4398, 0.3806], ["O", 0.1913, 0.974, 0.0048], ["O", 0.4882, 0.6235, 0.7206], ["O", 0.7387, 0.3086, 0.8144], ["O", 0.4514, 0.6027, 0.1165], ["Si", 0.5024, 0.0329, 0.8425], ["Si", 0.9089, 0.0512, 0.333], ["O", 0.2538, 0.2716, 0.4377], ["O", 0.3909, 0.9321, 0.2832], ["O", 0.3283, 0.54, 0.3061], ["O", 0.9225, 0.5702, 0.5704], ["O", 0.2939, 0.7242, 0.1845], ["Y", 0.7775, 0.6037, 0.6946], ["O", 0.2888, 0.8233, 0.4436], ["Si", 0.6291, 0.9984, 0.1395], ["O", 0.6506, 0.4581, 0.2171], ["Y", 0.265, 0.8389, 0.8258], ["O", 0.8749, 0.4385, 0.2095], ["O", 0.5369, 0.1452, 0.9218], ["Y", 0.6637, 0.6584, 0.3589], ["O", 0.099, 0.9396, 0.7663], ["O", 0.5836, 0.0557, 0.5035], ["O", 0.922, 0.768, 0.6484], ["O", 0.1111, 0.781, 0.9269], ["Y", 0.8996, 0.0995, 0.0782], ["O", 0.0184, 0.1055, 0.4013], ["O", 0.7046, 0.6849, 0.163], ["Si", 0.3614, 0.2225, 0.1838], ["O", 0.9275, 0.9363, 0.2584], ["Y", 0.6865, 0.1408, 0.3585], ["O", 0.0793, 0.1461, 0.0931], ["O", 0.4882, 0.0763, 0.7124], ["O", 0.459, 0.267, 0.0975], ["O", 0.3176, 0.0497, 0.4502], ["O", 0.7659, 0.8009, 0.9133], ["Si", 0.6632, 0.3436, 0.7085], ["Si", 0.9239, 0.5561, 0.9422], ["Y", 0.9436, 0.8173, 0.8258], ["Si", 0.771, 0.3336, 0.944], ["O", 0.6473, 0.3317, 0.008], ["Si", 0.3506, 0.1859, 0.4357], ["O", 0.7457, 0.428, 0.6363], ["O", 0.4898, 0.8026, 0.5784], ["O", 0.7877, 0.5309, 0.3814], ["O", 0.0386, 0.493, 0.96], ["O", 0.2598, 0.5255, 0.0161], ["Y", 0.3583, 0.8951, 0.1051], ["Si", 0.3741, 0.6016, 0.9986], ["O", 0.3888, 0.967, 0.8826], ["O", 0.3047, 0.1013, 0.1299], ["Si", 0.2849, 0.943, 0.3655], ["O", 0.854, 0.1415, 0.2498], ["O", 0.9104, 0.7698, 0.4416]]}, "run_times": ["r²SCAN and HSE06 on the channel's crystal in our DFT code (8 atoms): 9 s on 16 vCPUs (AMD EPYC).", "melt, quench and vibrations of the glass with PET-MAD, 6 runs (112 atoms): 1,840 to 2,457 s each on 4 vCPUs (AMD EPYC).", "r²SCAN relaxation of the glass in our DFT code, 6 runs (112 atoms): 93 to 392 s each on 16 vCPUs (AMD EPYC, Intel Xeon).", "levels of the glass in our DFT code, once with HSE06 and twice with dielectric-dependent PBE0, 6 runs (112 atoms): 180 to 493 s each on 16 vCPUs (AMD EPYC, Intel Xeon).", "melt and quench of the insulator on the channel with PET-MAD, 10 runs (234 atoms): 1,128 to 1,567 s each on 16 vCPUs (AMD EPYC).", "r²SCAN relaxation of the stack in our DFT code, 10 runs (234 atoms): 71 to 448 s each on 16 vCPUs (AMD EPYC, Intel Xeon)."]}